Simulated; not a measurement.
{"formula": "Ti5TaC4", "space_group": "C2/m", "property": "electric field gradients and quadrupole couplings", "method": {"name": "r²SCAN", "program": "dft", "known_error": "In our tests on 74 crystals, none a known magnet or with a U, 83 quadrupole couplings lay typically 10% from the measured ones, but small ones can be far off, and in four salts with nearly degenerate d orbitals Fe's Mössbauer splittings were mostly 1.6 to 3 times too large."}, "notes": ["The gradients are for atoms at rest. Vzz is the tensor's principal value of largest size. A coupling is the size of eQVzz/h, for the isotope's tabulated quadrupole moment Q (Stone, IAEA, INDC(NDS)-0833, 2021). A site's number counts its element's sites in the structure's order.", "Spin–orbit coupling is left out, which can move the gradients at and beside Ta. In our tests it moved some heavy elements' by next to nothing, and Bi's in Bi₂Se₃ by over half.", "The gradients are those of the magnetic state, whose order, uneven filling of the orbitals or slight distortion can give a site a gradient or an asymmetry that the structure's symmetry forbids. Where it makes a site's atoms differ, the largest is given. An NQR line leaves out the hyperfine field of that order, which would split it."], "caution": "Some of these results are doubtful; see the notes after them.", "values": {"sites": {"Ti1": {"Vzz_1e21_V_per_m2": 7.36, "asymmetry": 0.08, "Vzz_axis": "at 88° to its shortest bond (to C)", "isotope": "49Ti", "quadrupole_coupling_size_MHz": 44.0, "highest_NQR_line_MHz": 9.42}, "Ti2": {"Vzz_1e21_V_per_m2": 1.24, "asymmetry": 0.81, "Vzz_axis": "at 76° to its shortest bond (to C)", "isotope": "49Ti", "quadrupole_coupling_size_MHz": 7.39, "highest_NQR_line_MHz": 1.47}, "Ti3": {"Vzz_1e21_V_per_m2": -4.46, "asymmetry": 0.19, "Vzz_axis": "towards a neighbouring C", "isotope": "49Ti", "quadrupole_coupling_size_MHz": 26.6, "highest_NQR_line_MHz": 5.69}, "Ta": {"Vzz_1e21_V_per_m2": -8.03, "asymmetry": 0.05, "isotope": "181Ta", "quadrupole_coupling_size_MHz": 615, "highest_NQR_line_MHz": 132}, "C1": {"Vzz_1e21_V_per_m2": 0.46, "asymmetry": 0.23}, "C2": {"Vzz_1e21_V_per_m2": -0.3, "asymmetry": 0.56}}}, "structure": {"cell": {"a": 13.271, "b": 3.101, "c": 6.17, "beta": 105.03}, "sites": [["Ti", "2a", 0, 0, 0], ["Ti", "4i", 0.3318, 0, 0.1785], ["Ti", "4i", 0.335, 0, 0.648], ["Ta", "2c", 0, 0, 0.5], ["C", "4i", 0.1715, 0, 0.5933], ["C", "4i", 0.496, 0, 0.2411]], "relaxed_in": "r²SCAN", "starting_structure": "a calculated one from the Alexandria database"}, "ground_state": {"method": "r²SCAN", "program": "dft", "energy_above_hull_meV_per_atom": 67, "magnetic_order": "antiferromagnetic"}, "notes_on_the_results": {"notes": ["At Ta, C1 and C2, a coarser mesh of k-points may change the gradient by up to a quarter, or by 0.04 × 10²¹ V/m² where it is small.", "Where the asymmetry is near 1, Vzz's sign and axis say little.", "The remaining notes are on the crystal's structure and ground state.", "Only some starts reach its moments, and DFT often gives such a metal moments that the real one lacks, so this one's may not be real."]}, "run_times": {"this_property": ["r²SCAN single point with electric field gradients, 2 runs (20 atoms, spin-polarised): 49 s (400 k-points) and 1.9 min (800 k-points) on 16 vCPUs (AMD EPYC)."]}}